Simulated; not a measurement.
{"film": "TiSi2", "face": "C54-TiSi₂(131)", "precursor": "Ti(N(CH3)2)2Cl2", "co_reactants": ["SiH3N(CH3)2"], "about": "A calculated cycle of thermal atomic layer deposition (ALD), in growth on one face of the film itself, so it says nothing of nucleation on another material. Its values are calculated, and use a measurement only where they say so. The precursor and the process may never have been tried, and volatility wasn't calculated. * marks an adsorbed species, (g) a gas and (s) a solid. Formulas show which atoms are joined, and no multiple bonds.", "caveat": "In rev-vdW-DF2's tests of this slab with Cl, CO and an adatom, a finer k-mesh than the energies' moved an energy of adsorption by up to 0.01 eV (0.8%), a wider cell (where the site was the same) by 0.008 eV (0.5%), and more held layers by 0.01 eV (0.7%), where the percentages are of those energies' mean size. By rev-vdW-DF2's static energies this ending would take up more Si even at the film's Si-poor limit, so a lone fragment here binds to a face that would probably be partly covered. The film is taken to be this form of the crystal, though it may grow in another, or be amorphous.", "series": ["Thermal ALD on C54-TiSi₂(131) with SiH3N(CH3)2, in which the metal's precursor changes", "Thermal ALD on C54-TiSi₂(131) from Ti(N(CH3)2)2Cl2, in which the co-reactant changes", "Thermal ALD from Ti(N(CH3)2)2Cl2 and SiH3N(CH3)2, in which the film or its face changes"], "conditions": "Ti(N(CH3)2)2Cl2 at 10 Pa for 2 s, then SiH3N(CH3)2 at 100 Pa for 10 s, each followed by 5 s in vacuum.", "method": {"slab": "The slab was cut from the crystal at rev-vdW-DF2's lattice (a = 4.805, b = 8.267, c = 8.541 Å), and is 7.5 Å thick, with its lowest 50% of atoms held and Si and Ti outermost. In rev-vdW-DF2 its surface energy is 10% above that of the lowest face that was tried, (111), at chemical potentials midway between those of the film's equilibria with its two neighbouring solids.", "dft": "Plane-wave PAW DFT in our DFT code. Each adsorbed fragment and each step was calculated alone on a slab about 11 to 14 Å wide. Learned potentials proposed poses and paths, and rev-vdW-DF2 gave the structures and the adsorbates' harmonic vibrations. r²SCAN+rVV10, optB88-vdW and RPBE are single points on those. optB88-vdW is close kin to rev-vdW-DF2, so their agreement shows little. RPBE has no dispersion, and can leave a molecule unbound on those structures, which acts as a false barrier to its landing, so its kinetics means little for bulky precursors.", "network": "The steps were listed by rule: the loss of each ligand, the scissions of small fragments, chosen transfers of H and of ligands, and the ways to volatile products. A step outside that list may be faster. A metal complex or silane that any of our cycles doses is taken only in the pose in which it lands, even where a step makes it on the face. Some have a form that is lower by 0.2 to about 2 eV, so such a step can be far too slow. A larger ligand breaks down only by the one or two routes that a rough search with the learned potential PET-MAD found easiest, and takes H in one order. That choice matters: for one Ru precursor, adding other cycles' carbon fragments cut the growth 7 to 600 times, and the precursor's own deposition thousands of times.", "rates": "Harmonic transition-state theory, on the adsorbates' own modes less a saddle's lowest, with those under 50 cm⁻¹ raised to that, and ideal gases with their full entropy. There's no tunnelling, and equivalent paths count once. Diffusion and a molecule's landing in its adsorbed state are assumed to have no barrier. An atom joins or leaves a solid, with no barrier, as a bare adatom. On a flat face a lone one usually lies well above the solid, so the last ligand may leave more easily at a real step or island. A metal atom can also do so with one of the face's O, as at a kink, and in a further run with one halogen. Either can give etching, which may or may not be real. Where DFT's layers of a compound film's own elements, or of Al or Zn, gather into islands, atoms also pass straight between those and the solids, which can speed etching as well as growth, though a step's values are a lone adatom's. Other atoms first have to leave theirs.", "simulation": "Our own mean-field rate equations, with 15 sites a nm² and nothing fitted to measurements, ran from the clean face for up to 100 cycles. Residues can go on building up for thousands, so even a growth that isn't marked as still changing may later fall, or stop. By-products never return, one with a metal, Si or B but no C or H leaves no faster than its vapour pressure in that functional allows (where it isn't also a reactant, and the calculated solids and 100 Pa of O2 can make it up; RPBE's is often many powers of ten above the others', and can give false etching), and the face keeps its structure. In a cycle, residues stay on top and block the face, and a solid that their chemical potentials favour is only noted. The precursor was also run by itself, on the steps that all its cycles on this face share, and once more with its metal's carbides, nitrides, oxides and phosphides free to grow and one atomic layer of the film within reach. Any carbon of its own can also become graphite, with no barrier, in a third such run, and in no other. In those three its own O, and its N except on a nitride, are crowded as its other fragments are. No other solid has a surface of its own, so the model can miss the growth of an oxide that ends a real window. The cycles ended sooner only where they repeated exactly, or were very slow to integrate. Any others are marked as still changing if their deposit varied by over 5% plus 0.005 atoms a nm² in the last 30, unless they swing. A swing's mean can depend on the time steps. The metal and each calculated compound of the film's two elements can grow, with no barrier to nucleation or to mixing, though a bare metal atom reaches a compound only through its pure solid, and one atomic layer of the earlier film can react in each cycle, or in the whole of a reactant's run by itself. Many windows rest on that depth. Si or B that nothing takes up stays adsorbed, so its dose limits itself by assumption. Bare foreign adatoms that are under 1e-20 a site name no solid, unless the face also holds islands of them, or bare carbon chains.", "crowding": "A fragment's binding weakens as in DFT's layers of it, or of one with the same two or more atoms other than H, and steeply beyond the densest, which a small cell can make too sharp for a large ligand. Any other, and NH3, is raised by the layer's spreading pressure times its van der Waals footprint, and if it's volatile by at most its binding. Any attraction in DFT's layers is left out, unless single atoms gather into islands. A gas with a calculated vapour pressure counts as volatile above 1e-4 Pa, a sharp switch that can itself start or stop the growth. Only this cycle's own layers lend their curves, so another cycle on this face may crowd the same fragment differently. A molecule that may lie on top of the layer takes almost no room, so one that evaporates slowly can pile up past a layer. A metal complex's saddle is raised as its reactants are, and any other by the mean of its two sides. There are no hydrogen bonds between unlike species, so NH3 and H2O are hindered too much. In 5678 of our rev-vdW-DF2 calculations of a fragment or a saddle in a layer of another, made after this rule was chosen, the mean rise was 0.52 eV, and 0.80 eV by this rule, whose mean error was 0.50 eV (77% of the rises' mean size). 40% of those layers were of O, CO, Cl or F, and 75% on pure metals. A full layer can jam, since a step's products need their whole size in it, which can give a false lack of growth. Growth can be very sensitive to those sizes: making one residue 7% smaller cut one cycle's a hundredfold, and giving fragments that differ only in H their own sizes, in place of one, moved some onsets by over 200 K, in several functionals alike. The model also assumes that H crowds only H, that bare metal atoms crowd only each other, that a co-reactant's own O, N, halogen, Si, B, Al or Zn species crowd only each other (but for O beside a halide or oxide precursor), and that all the rest crowd each other. In DFT's layers those groups do crowd each other. The assumption stands in for a real layer's defects and for reactions on top of it, so the groups' amounts can add up to more than a real face holds. One further run has a single group. Where a layer was calculated in two cells, and its lone fragment binds more strongly in the wider one than in the narrower, that gain is left out, as is any smaller repulsion."}, "checks_against_measurements": ["This model missed our pass mark against published processes (70% of each outcome right, and temperatures within 50 K, better than guessing their median and 75% in order). So did an earlier version, whose cases guided its changes. It ran at its own doses, on flat faces, and is fitted to no case, but wasn't built blind to any. Growth counted, self-limited or not, at any temperature that the paper tried, unless one foreign solid stayed favoured. The figures are rev-vdW-DF2's. Its new cases are too few for a pass. Of 6 processes that grew the metal, it grew it in 3, but all of those are just old cases with one more dose. In 6 that grew an oxide or a nitride, it grew no metal, but nothing else either. For 7 precursors, its temperatures of decomposition were a mean 219 K from the published ones (42% of the absolute temperature; +162 K with its sign), or 120 K (23%; +40 K) if their carbon can become graphite, against 85 K for guessing their median. Many of the published ones are only upper bounds, and one is disputed. On the old cases, which are no test of the changes, it grew the metal in 19 of the 24 that did (RPBE in 4, and rev-vdW-DF2 in 2 if every adsorbate crowds every other), and wrongly in 3 of the 11 that didn't. It was off by 78 K (16%; +58 K) in 18 lowest reported temperatures of growth, against 47 K for guessing, and by 267 K (50%; +255 K) in 8 of decomposition, or 126 K (24%; +37 K) with graphite, against 86 K. Temperatures outside 50 to 650 °C count as those ends, and without graphite 9 of the 15 precursors didn't decompose below 650 °C. Most of the processes that grew the metal burn the ligands of Ru, Rh or Ir, and none confirms the model's growth from a chloride, or of a silicide or an aluminide.", "The model also missed our pass mark on published processes for Co, Cu, Ni, Pt, W and four nitrides, with no silicide or aluminide among them. They were listed beforehand, but the model was then changed after runs on closely related cycles, and a few weren't calculated. In rev-vdW-DF2 it grew the metal in 13 of 15 that did (7 if every adsorbate crowds every other, and 4 in RPBE), though two of those were only a Cu precursor's own decomposition. The count stayed at 13 until more of nitrogen's steps were added, which made it 14, but that came after these results had been seen, so the gain is no test. It grew the metal in just 2 of 12 more that had been set aside as poorer tests. It grew a conducting nitride in 2 of 10 that did, and only from 450 °C. Of 28 that gave an oxide, another nitride or nothing, it wrongly grew the conductor in 11 (4 with that crowding), and nothing in 14. With O₂ or O₃ as the only co-reactant, all 12 processes of Co, Cu, Ni and W really gave oxides, but it gave the metal in 7. It was off by a mean 122 K (23% of the absolute temperature; +89 K with its sign) in 11 lowest reported temperatures of growth, most of all on the nitrides, against 79 K for guessing their median. In 11 temperatures of decomposition, many only bounds and none on Cu or Ni, it was off by 264 K (51%; +264 K), or 135 K (26%; +84 K) with graphite, against 66 K. Those figures count as 650 °C the 2 that didn't grow below that, and the 7 that didn't decompose (1 with graphite).", "Against the tabulated enthalpies of 26 whole reactions of 12 precursors (halides, carbonyls and RuO₄), for each molecule of precursor, the mean absolute error was 1.57 eV (47% of the mean size) in rev-vdW-DF2, 1.59 (47%) in r²SCAN+rVV10, 1.94 (57%) in optB88-vdW and 1.76 (52%) in RPBE. Every one was too far uphill in every method, so the methods' spread doesn't show this error. VASP repeated three of them in all but RPBE, and was a further 0.05 to 0.36 eV uphill (2% to 13% of the error). In rev-vdW-DF2, 93 differences between them of over 0.3 eV (5.1 on average) were 15% off, and 95% had the right sign. So rev-vdW-DF2 missed our pass mark (0.5 eV and 15%). For 3 that burn two precursors' ligands, the mean absolute error was 5.53 eV (8.9% of the mean size) in rev-vdW-DF2, 4.46 (7.1%) in r²SCAN+rVV10, 5.67 (9.1%) in optB88-vdW and 4.88 (7.8%) in RPBE. So rev-vdW-DF2 missed our pass mark (the same).", "Against 15 barriers of small molecules on Ru, Rh, Ir and NiAl, derived from measurements (three are those of functionals that match molecular beams, one of them RPBE), the mean absolute error was 0.41 eV (46% of the mean size) in rev-vdW-DF2, 0.50 (55%) in r²SCAN+rVV10, 0.35 (39%) in optB88-vdW and 0.16 (18%) in RPBE. On average rev-vdW-DF2 put the 7 from the gas 0.56 eV (77%) too low, the 5 splittings on the surface 0.29 eV (31%) too low and the 3 recombinations 0.28 eV (22%) too high. In rev-vdW-DF2, 29 differences between them of over 0.2 eV (0.87 on average) were 58% off, and 86% had the right sign. So rev-vdW-DF2 missed our pass mark (0.2 eV and 25%, with differences under 50% off and 85% right in sign). RPBE met it. Trends between faces are barely tested. No measured case had a halogen, a precursor or a large ligand, or was on Mo or a silicide.", "Against 9 binding energies of H, O and small molecules on Ru, Rh and Ir, derived from measurements, the mean absolute error was 0.33 eV (29% of the mean size) in rev-vdW-DF2, 0.49 (43%) in r²SCAN+rVV10, 0.33 (29%) in optB88-vdW and 0.29 (25%) in RPBE. In rev-vdW-DF2, all of them were too strong. RPBE's error is mostly that of NH₃ and two alkanes, which it binds too weakly or not at all. In rev-vdW-DF2, 7 differences between them of over 0.2 eV (0.61 on average) were 25% off, and 100% had the right sign. So rev-vdW-DF2 missed our pass mark (0.2 eV and 25%, with differences under 50% off and 85% right in sign). Trends between faces are barely tested. No measured case had a halogen, a precursor or a large ligand, or was on Mo or a compound."], "this_network": {"fragments": 80, "steps": {"with a saddle": 125, "with no saddle on their lowest proposed path": 3, "with an estimated top": 2, "dropped, since a fragment of theirs falls apart by itself": 3, "left out for want of a value": 1}, "layers": 18, "left_out": ["SiCl* + H* → HCl* + Si*"]}, "how_steps_are_given": "Each functional's list is the reaction energy and the barrier (electronic, in eV), and log10 of the rate constant per second at 200, 300 and 400 °C. All are for the bare face, and count from reactants that lie apart, so crowding changes them. A rate is the constant times each reactant's coverage, and a landing's is for one site at its dose's pressure. The bonds and the prefactor are rev-vdW-DF2's, and the prefactor goes with the electronic barrier at 300 °C. The lists of fastest steps rank only scissions, chosen transfers and desorption, and not additions or most other reverse steps, which may be faster.", "cycle": {"simulation": "rev-vdW-DF2's at 400 °C", "outcome": "no growth of TiSi2, with solid SiC favoured", "route": "A closed route for one unit of film, which doesn't run at any useful rate. It's pieced together from the commonest steps in any of that simulation's cycles, with a preference for taking up a co-reactant and for ordinary by-products.", "net": {"reaction": "Ti(N(CH3)2)2Cl2(g) + 3 SiH3N(CH3)2(g) → TiSi2(s) + 5 CH3NCH2(g) + SiCl2(g) + 7 H2(g)", "electronic energy, and free energy at 200, 300 and 400 °C with each gas at 1 bar, in eV": {"rev-vdW-DF2": [8.35, 1.77, 0.63, -0.52], "r²SCAN+rVV10": [9.63, 3.04, 1.9, 0.75], "optB88-vdW": [8.83, 2.25, 1.11, -0.05], "RPBE": [7.51, 0.93, -0.21, -1.36]}, "agreement": "The functionals disagree on the sign at 300 °C, where they differ by up to 2.11 eV, or 219% of its mean size.", "by_other_methods": {"about": "Enthalpy at 298 K, partly from measurement. The gases and the solid's free atoms are in each method, in Gaussians, with rev-vdW-DF2's vibrations. The atoms condense by their elements' measured enthalpies of sublimation (CRC Handbook, 2000), and a compound forms from its elements in rev-vdW-DF2. It has no spin–orbit coupling, whose lowering of a heavy atom would put deposition further downhill. No rate or simulation uses it. Against the tabulated enthalpies of 12 reductions of gaseous halides and oxides by H₂, the mean absolute error was 0.46 eV (20% of the mean size) in ωB97M-V, 0.55 (23%) in ωB97M(2) and 0.35 (15%) in CCSD(T). So ωB97M-V missed our pass mark (0.5 eV and 15%). On the 26 reactions by which the slabs' methods were checked, the mean absolute error was 0.72 eV (21% of the mean size) in ωB97M-V, 0.85 (25%) in ωB97M(2) and 0.32 (9.4%) in CCSD(T). On the 3 that burn ligands, the mean absolute error was 1.68 eV (2.7% of the mean size) in ωB97M-V, 1.68 (2.7%) in ωB97M(2) and 0.32 (2.1%) in CCSD(T) (on the 1 that gave a value). No scored case had Rh or Ir.", "enthalpy_at_25_°C_eV": {"CCSD(T)": 7.45, "ωB97M-V": 7.14, "ωB97M(2)": 7.64}}}, "doses": [{"dose": "Ti(N(CH3)2)2Cl2", "sum": "Ti(N(CH3)2)2Cl2(g) + 3 Si* → TiSi2(s) + 2 CH3NCH2(g) + SiCl2(g) + H2(g)", "steps": [{"step": "Ti(N(CH3)2)2Cl2(g) → Ti(N(CH3)2)2Cl2*", "rev-vdW-DF2": [-3.3, 0.0, 3.7, 3.7, 3.7], "r²SCAN+rVV10": [-3.55, 0.0, 3.7, 3.7, 3.7], "optB88-vdW": [-3.34, 0.0, 3.7, 3.7, 3.7], "RPBE": [-0.91, 0.0, 3.7, 2.7, 1.7]}, {"step": "Ti(N(CH3)2)2Cl2* → Ti(N(CH3)2)2Cl* + Cl*", "rev-vdW-DF2": [-0.9, 0.52, 7.9, 8.9, 9.6], "r²SCAN+rVV10": [-0.91, 0.64, 6.6, 7.8, 8.7], "optB88-vdW": [-0.98, 0.49, 8.2, 9.1, 9.7], "RPBE": [-1.3, 0.33, 10.0, 10.6, 11.0], "bonds_at_the_saddle": "Ti–Cl 2.82 Å", "log10_prefactor": 13.4}, {"step": "Ti(N(CH3)2)2Cl* → Ti(N(CH3)2)2* + Cl*", "rev-vdW-DF2": [0.02, 0.93, 4.1, 5.8, 6.9], "r²SCAN+rVV10": [0.1, 1.02, 3.1, 5.0, 6.3], "optB88-vdW": [0.06, 0.95, 3.9, 5.6, 6.8], "RPBE": [-0.01, 0.75, 6.0, 7.4, 8.3], "bonds_at_the_saddle": "Ti–Cl 3.86 Å", "log10_prefactor": 13.9}, {"step": "Ti(N(CH3)2)2* → Ti(CH3NCH2)(N(CH3)2)* + H*", "rev-vdW-DF2": [0.17, 0.48, 8.2, 8.8, 9.3], "r²SCAN+rVV10": [0.2, 0.53, 7.6, 8.3, 8.9], "optB88-vdW": [0.17, 0.55, 7.4, 8.2, 8.8], "RPBE": [0.21, 0.66, 6.2, 7.2, 7.9], "bonds_at_the_saddle": "C–H 1.77 Å", "log10_prefactor": 13.0}, {"step": "Ti(CH3NCH2)(N(CH3)2)* → Ti(N(CH3)2)* + CH3NCH2*", "rev-vdW-DF2": [0.89, 1.59, -4.1, -1.2, 0.8], "r²SCAN+rVV10": [0.96, 1.82, -6.5, -3.2, -0.9], "optB88-vdW": [0.96, 1.65, -4.8, -1.8, 0.3], "RPBE": [1.04, 1.82, -6.5, -3.2, -0.9], "bonds_at_the_saddle": "Ti–N 2.77 Å", "log10_prefactor": 12.8}, {"step": "Ti(N(CH3)2)* → Ti(CH3NCH2)* + H*", "rev-vdW-DF2": [0.27, 0.58, 7.7, 8.6, 9.2], "r²SCAN+rVV10": [0.29, 0.6, 7.5, 8.4, 9.0], "optB88-vdW": [0.28, 0.64, 7.1, 8.0, 8.7], "RPBE": [0.26, 0.63, 7.2, 8.1, 8.8], "bonds_at_the_saddle": "C–H 1.53 Å", "log10_prefactor": 13.7}, {"step": "Ti(CH3NCH2)* → Ti* + CH3NCH2*", "note": "Its lowest proposed path had no saddle. Any further barrier is the height of a pose on that path over the lowest one.", "rev-vdW-DF2": [0.35, 0.7, 5.8, 7.1, 8.1], "r²SCAN+rVV10": [0.35, 0.72, 5.6, 7.0, 8.0], "optB88-vdW": [0.38, 0.69, 5.8, 7.2, 8.2], "RPBE": [0.56, 0.78, 5.0, 6.5, 7.5], "log10_prefactor": 13.3}, {"step": "CH3NCH2* → CH3NCH2(g)", "times": "2", "rev-vdW-DF2": [2.22, 2.22, -4.5, -0.5, 2.2], "r²SCAN+rVV10": [2.39, 2.39, -6.3, -2.0, 0.9], "optB88-vdW": [2.22, 2.22, -4.5, -0.5, 2.2], "RPBE": [1.25, 1.25, 5.9, 8.0, 9.5], "log10_prefactor": 19.0}, {"step": "Cl* + Si* → SiCl*", "rev-vdW-DF2": [1.02, 1.03, 1.0, 3.0, 4.3], "r²SCAN+rVV10": [0.97, 0.98, 1.5, 3.3, 4.6], "optB88-vdW": [1.07, 1.07, 0.5, 2.6, 4.0], "RPBE": [0.91, 0.93, 2.1, 3.8, 5.1], "bonds_at_the_saddle": "Si–Cl 2.11 Å", "log10_prefactor": 12.0}, {"step": "SiCl* + Cl* → SiCl2*", "rev-vdW-DF2": [0.21, 0.23, 9.3, 9.7, 10.0], "r²SCAN+rVV10": [0.21, 0.23, 9.2, 9.7, 10.0], "optB88-vdW": [0.27, 0.27, 8.8, 9.3, 9.7], "RPBE": [0.42, 0.43, 7.2, 8.0, 8.5], "bonds_at_the_saddle": "Si–Cl 2.56 Å", "log10_prefactor": 11.7}, {"step": "SiCl2* → SiCl2(g)", "rev-vdW-DF2": [3.43, 3.43, -18.3, -12.2, -7.9], "r²SCAN+rVV10": [3.86, 3.86, -23.0, -16.0, -11.1], "optB88-vdW": [3.34, 3.34, -17.4, -11.4, -7.2], "RPBE": [2.53, 2.53, -8.8, -4.3, -1.1], "log10_prefactor": 18.0}, {"step": "2 H* → H2*", "rev-vdW-DF2": [0.09, 0.53, 7.7, 8.7, 9.4], "r²SCAN+rVV10": [0.08, 0.51, 8.0, 8.9, 9.5], "optB88-vdW": [0.07, 0.58, 7.2, 8.2, 9.0], "RPBE": [0.02, 0.5, 8.0, 8.9, 9.6], "bonds_at_the_saddle": "H–H 1.12 Å", "log10_prefactor": 13.3}, {"step": "H2* → H2(g)", "rev-vdW-DF2": [0.39, 0.39, 10.4, 10.9, 11.3], "r²SCAN+rVV10": [0.43, 0.43, 9.9, 10.5, 11.0], "optB88-vdW": [0.38, 0.38, 10.4, 11.0, 11.3], "RPBE": [0.17, 0.17, 12.7, 12.8, 12.9], "log10_prefactor": 14.3}, {"step": "Ti* → Ti(s)", "reaction_energy_eV": {"rev-vdW-DF2": -0.28, "r²SCAN+rVV10": -0.21, "optB88-vdW": -0.27, "RPBE": -0.27}}, {"step": "1/2 Ti(s) + Si* → 1/2 TiSi2(s)", "times": "2", "reaction_energy_eV": {"rev-vdW-DF2": -0.21, "r²SCAN+rVV10": -0.22, "optB88-vdW": -0.13, "RPBE": -0.18}}]}, {"dose": "SiH3N(CH3)2", "sum": "3 SiH3N(CH3)2(g) → 3 CH3NCH2(g) + 6 H2(g) + 3 Si*", "steps": [{"step": "SiH3N(CH3)2(g) → SiH3N(CH3)2*", "times": "3", "rev-vdW-DF2": [-1.84, 0.0, 5.0, 4.9, 4.9], "r²SCAN+rVV10": [-1.94, 0.0, 5.0, 4.9, 4.9], "optB88-vdW": [-1.78, 0.0, 5.0, 4.9, 4.9], "RPBE": [-0.63, 0.0, 5.0, 4.9, 4.2]}, {"step": "SiH3N(CH3)2* → SiH2N(CH3)2* + H*", "times": "3", "rev-vdW-DF2": [-0.66, 0.0, 13.0, 13.1, 13.1], "r²SCAN+rVV10": [-0.73, 0.01, 13.0, 13.1, 13.1], "optB88-vdW": [-0.63, 0.01, 13.0, 13.1, 13.1], "RPBE": [-0.65, 0.0, 13.0, 13.1, 13.1], "bonds_at_the_saddle": "Si–H 1.87 Å", "log10_prefactor": 13.1}, {"step": "SiH2N(CH3)2* → N(CH3)2* + SiH2*", "times": "3", "rev-vdW-DF2": [0.05, 0.29, 10.5, 11.0, 11.3], "r²SCAN+rVV10": [0.09, 0.33, 10.0, 10.6, 11.0], "optB88-vdW": [0.03, 0.3, 10.4, 10.9, 11.3], "RPBE": [-0.1, 0.25, 10.9, 11.3, 11.6], "bonds_at_the_saddle": "N–Si 2.43 Å", "log10_prefactor": 13.5}, {"step": "N(CH3)2* → CH3NCH2* + H*", "times": "3", "rev-vdW-DF2": [-0.03, 1.08, 1.3, 3.1, 4.3], "r²SCAN+rVV10": [-0.08, 1.05, 1.7, 3.4, 4.6], "optB88-vdW": [0.04, 1.2, 0.1, 2.1, 3.4], "RPBE": [0.3, 1.47, -2.8, -0.4, 1.4], "bonds_at_the_saddle": "C–H 1.64 Å", "log10_prefactor": 12.6}, {"step": "CH3NCH2* → CH3NCH2(g)", "times": "3", "values": "as above"}, {"step": "SiH2* → SiH* + H*", "times": "3", "rev-vdW-DF2": [0.02, 0.31, 10.5, 11.0, 11.4], "r²SCAN+rVV10": [0.13, 0.35, 10.1, 10.7, 11.1], "optB88-vdW": [0.03, 0.34, 10.2, 10.7, 11.2], "RPBE": [0.09, 0.32, 10.4, 10.9, 11.3], "bonds_at_the_saddle": "Si–H 2.15 Å", "log10_prefactor": 13.7}, {"step": "SiH* → Si* + H*", "times": "3", "rev-vdW-DF2": [-0.06, 0.19, 11.5, 11.9, 12.1], "r²SCAN+rVV10": [-0.04, 0.22, 11.2, 11.6, 11.8], "optB88-vdW": [-0.04, 0.22, 11.2, 11.6, 11.8], "RPBE": [-0.04, 0.19, 11.6, 11.9, 12.1], "bonds_at_the_saddle": "Si–H 1.98 Å", "log10_prefactor": 13.5}, {"step": "2 H* → H2*", "times": "6", "values": "as above"}, {"step": "H2* → H2(g)", "times": "6", "values": "as above"}]}]}, "competing_reactions": {"fastest_steps_of_each_reactant_and_ligand": {"Ti(N(CH3)2)2Cl2*": [{"step": "Ti(N(CH3)2)2Cl2* → Ti(N(CH3)2)2Cl* + Cl*", "values": "as above"}, {"step": "Ti(N(CH3)2)2Cl2* → Ti(N(CH3)2)Cl2* + N(CH3)2*", "rev-vdW-DF2": [-0.84, 0.45, 8.0, 8.8, 9.4], "r²SCAN+rVV10": [-0.79, 0.48, 7.7, 8.6, 9.2], "optB88-vdW": [-0.86, 0.45, 8.0, 8.8, 9.4], "RPBE": [-1.3, 0.45, 8.0, 8.8, 9.4], "bonds_at_the_saddle": "Ti–N 2.80 Å", "log10_prefactor": 12.8}, {"step": "Ti(N(CH3)2)2Cl2* → Ti(CH3NCH2)(N(CH3)2)Cl2* + H*", "rev-vdW-DF2": [-0.11, 0.97, 5.2, 6.7, 7.8], "r²SCAN+rVV10": [-0.05, 1.14, 3.3, 5.2, 6.5], "optB88-vdW": [-0.08, 1.02, 4.6, 6.2, 7.4], "RPBE": [0.04, 1.02, 4.7, 6.3, 7.4], "bonds_at_the_saddle": "C–H 2.03 Å", "log10_prefactor": 15.2}, {"step": "Ti(N(CH3)2)2Cl2* → Ti(N(CH3)2)2Cl2(g)", "rev-vdW-DF2": [3.3, 3.3, -12.9, -6.9, -2.7], "r²SCAN+rVV10": [3.55, 3.55, -15.6, -9.2, -4.7], "optB88-vdW": [3.34, 3.34, -13.3, -7.3, -3.0], "RPBE": [0.91, 0.91, 12.6, 13.1, 13.1], "log10_prefactor": 22.1}], "SiH3N(CH3)2*": [{"step": "SiH3N(CH3)2* → SiH2N(CH3)2* + H*", "values": "as above"}, {"step": "SiH3N(CH3)2* → N(CH3)2* + SiH3*", "rev-vdW-DF2": [-0.54, 0.11, 11.7, 11.9, 12.1], "r²SCAN+rVV10": [-0.56, 0.13, 11.5, 11.7, 11.9], "optB88-vdW": [-0.54, 0.06, 12.3, 12.4, 12.5], "RPBE": [-0.73, 0.08, 12.0, 12.2, 12.3], "bonds_at_the_saddle": "N–Si 2.18 Å", "log10_prefactor": 12.9}, {"step": "SiH3N(CH3)2* → SiH3N(CH3)2(g)", "rev-vdW-DF2": [1.84, 1.84, -0.9, 2.4, 4.7], "r²SCAN+rVV10": [1.94, 1.94, -2.0, 1.5, 4.0], "optB88-vdW": [1.78, 1.78, -0.2, 3.0, 5.2], "RPBE": [0.63, 0.63, 12.0, 13.1, 13.1], "log10_prefactor": 18.6}], "N(CH3)2*": [{"step": "N(CH3)2* → CH3NCH2* + H*", "values": "as above"}]}, "the_precursor_alone": {"about": "One dose and purge of the precursor on the clean face at 400 °C, in rev-vdW-DF2's simulation.", "gases_given_off_less_taken_up_per_nm2": {"H2(g)": 7.2, "CH3NCH2(g)": 5.1, "Ti(N(CH3)2)2Cl2(g)": -4.7, "HCN(g)": 1.8, "TiCl4(g)": 0.43, "HN(CH3)2(g)": 0.076, "HCl(g)": 0.024}, "left_on_each_nm2": {"TiCl3*": 2.4, "SiN(CH3)2*": 2.3, "Si*": 1.1, "C2*": 0.98, "TiCl2*": 0.27, "N*": 0.091}, "one_of_its_routes": "1/3 TiSi2(s) + Ti(N(CH3)2)2Cl2(g) → 2/3 TiSi(s) + 2/3 TiCl3* + 2 CH3NCH2(g) + H2(g)", "steps": [{"step": "Ti(N(CH3)2)2Cl2(g) → Ti(N(CH3)2)2Cl2*", "values": "as above"}, {"step": "Ti(N(CH3)2)2Cl2* → Ti(N(CH3)2)2Cl* + Cl*", "times": "1/3", "values": "as above"}, {"step": "Ti(N(CH3)2)2Cl2* → Ti(N(CH3)2)Cl2* + N(CH3)2*", "times": "2/3", "values": "as above"}, {"step": "Ti(N(CH3)2)2Cl* → Ti(N(CH3)2)2* + Cl*", "times": "1/3", "values": "as above"}, {"step": "Ti(N(CH3)2)2* → Ti(CH3NCH2)(N(CH3)2)* + H*", "times": "1/3", "values": "as above"}, {"step": "Ti(CH3NCH2)(N(CH3)2)* → Ti(N(CH3)2)* + CH3NCH2*", "times": "1/3", "values": "as above"}, {"step": "Ti(N(CH3)2)Cl2* → TiCl2* + N(CH3)2*", "times": "2/3", "rev-vdW-DF2": [0.22, 1.15, -0.6, 1.6, 3.1], "r²SCAN+rVV10": [0.33, 1.26, -1.8, 0.6, 2.2], "optB88-vdW": [0.21, 1.14, -0.5, 1.6, 3.1], "RPBE": [0.06, 1.25, -1.6, 0.7, 2.3], "bonds_at_the_saddle": "Ti–N 2.90 Å", "log10_prefactor": 11.6}, {"step": "Ti(N(CH3)2)* → Ti(CH3NCH2)* + H*", "times": "1/3", "values": "as above"}, {"step": "Ti(CH3NCH2)* → Ti* + CH3NCH2*", "times": "1/3", "values": "as above"}, {"step": "N(CH3)2* → CH3NCH2* + H*", "times": "4/3", "values": "as above"}, {"step": "CH3NCH2* → CH3NCH2(g)", "times": "2", "values": "as above"}, {"step": "TiCl2* + Cl* → TiCl3*", "times": "2/3", "rev-vdW-DF2": [0.17, 0.89, 2.9, 4.5, 5.7], "r²SCAN+rVV10": [0.11, 0.93, 2.4, 4.1, 5.4], "optB88-vdW": [0.17, 0.94, 2.3, 4.0, 5.3], "RPBE": [0.16, 1.04, 1.3, 3.2, 4.6], "bonds_at_the_saddle": "Ti–Cl 3.29 Å", "log10_prefactor": 12.3}, {"step": "2 H* → H2*", "values": "as above"}, {"step": "H2* → H2(g)", "values": "as above"}, {"step": "Ti* → Ti(s)", "times": "1/3", "values": "as above"}, {"step": "TiSi2(s) → TiSi(s) + Si*", "times": "2/3", "reaction_energy_eV": {"rev-vdW-DF2": -0.51, "r²SCAN+rVV10": -0.6, "optB88-vdW": -0.61, "RPBE": -0.53}}, {"step": "1/2 Ti(s) + Si* → 1/2 TiSi2(s)", "times": "2/3", "values": "as above"}]}, "by_thermodynamics": {"about": "Each reactant's most favourable overall reaction by itself or with the film, whatever its rate, among the calculated solids and this network's gases, by rev-vdW-DF2's free energy at 300 °C.", "Ti(N(CH3)2)2Cl2": {"reaction": "11/6 TiSi2(s) + Ti(N(CH3)2)2Cl2(g) → 11/3 SiC(s) + 1/3 TiC(s) + 2 TiN(s) + 1/2 TiCl4(g) + 6 H2(g)", "electronic energy, and free energy at 200, 300 and 400 °C with each gas at 1 bar, in eV": {"rev-vdW-DF2": [-4.0, -7.86, -8.39, -8.93], "r²SCAN+rVV10": [-4.29, -8.15, -8.68, -9.22], "optB88-vdW": [-4.66, -8.53, -9.05, -9.59], "RPBE": [-1.67, -5.54, -6.07, -6.61]}, "agreement": "The functionals agree on the sign at 300 °C, where they differ by up to 2.98 eV, or 37% of its mean size."}, "SiH3N(CH3)2": {"reaction": "TiSi2(s) + SiH3N(CH3)2(g) → 2 SiC(s) + TiN(s) + Si(s) + 9/2 H2(g)", "electronic energy, and free energy at 200, 300 and 400 °C with each gas at 1 bar, in eV": {"rev-vdW-DF2": [-2.28, -4.56, -4.89, -5.23], "r²SCAN+rVV10": [-2.39, -4.68, -5.0, -5.34], "optB88-vdW": [-2.63, -4.92, -5.25, -5.58], "RPBE": [-0.94, -3.23, -3.56, -3.9]}, "agreement": "The functionals agree on the sign at 300 °C, where they differ by up to 1.69 eV, or 36% of its mean size."}}, "decomposition_in_the_gas": {"method": "Single points in Gaussian bases in our DFT code, on PBE0-D3(BJ) structures, for the single steps that a search with the learned potential OrbMol-v2 found likeliest. Saddles have transition-state theory's rates, and bonds that break without one a ceiling, from rejoining at every collision. The rates are for 10 Pa of the vapour in 100 Pa of N2, and are forward ones alone, so less is lost where the products rejoin. Surfaces, chains and routes of several steps aren't counted, and can be far faster. Against 5 measured rates of silanes' and aluminium alkyls' eliminations at high pressure, the rates were off by a mean factor of 18.1 in ωB97M-V, 19.8 in PBE0-D3(BJ) and 86.0 in r²SCAN-D4. As free-energy barriers, in ωB97M-V, 8 differences between them of over 0.2 eV (0.68 on average) were 29% off, and 100% had the right sign. So ωB97M-V missed our pass mark (tenfold, with differences under 50% off and 85% right in sign). No transition metal's rate was checked, nor the slowing at low pressure. These rates aren't in the simulation.", "Ti(N(CH3)2)2Cl2": {"fastest_at_400_°C": "Ti(N(CH3)2)2Cl2 → Ti(CH3NCH2)Cl2 + HN(CH3)2", "log10 of the calculated channels' forward rate per second at 200, 300 and 400 °C": {"ωB97M-V": [-5.5, -2.4, -0.1], "PBE0-D3(BJ)": [-4.7, -1.2, 0.9], "r²SCAN-D4": [-6.1, -1.7, 0.5], "ωB97M(2)": [-5.4, -2.3, -0.1], "CCSD(T)": [-5.7, -2.2, 0.0]}}, "SiH3N(CH3)2": {"fastest_at_400_°C": "SiH3N(CH3)2 → SiHN(CH3)2 + H2", "log10 of the calculated channels' forward rate per second at 200, 300 and 400 °C": {"ωB97M-V": [-14.8, -9.8, -6.3], "PBE0-D3(BJ)": [-13.4, -8.7, -5.3], "r²SCAN-D4": [-12.9, -8.3, -4.9], "ωB97M(2)": [-15.8, -10.6, -7.0], "CCSD(T)": [-15.0, -10.0, -6.5]}}}}, "simulated_growth": {"about": "Simulated every 25 °C. Growth is the metal's atoms a nm² in the last cycle, and counts from 0.15. It's unlimited, as in chemical vapour deposition, if it's over 30 or if a dose of the precursor by itself still deposits over a quarter as much after 200 to 1,900 s of it, on the shared steps, which lack any traps or routes that this cycle's add. That deposit may then still be changing, by tenfold or more. What one reactant deposits otherwise is named at about that share, and etching is a net loss of the metal. Such rates assume an endless supply of gas. Self-limited growth needn't be saturated, since the cycle may clear the residues that stop a reactant by itself. A window is where growth is self-limited, the metal's share of the deposit is within 9 at.% of the film's, the precursor doesn't go on depositing with its residues, and no foreign solid is named. One is named only if it's favoured at the end of every dose (in unlimited growth, of the precursor's), among the elements and the incomplete set of compounds, nearly all binary, that were calculated. The face also has to hold over one atom a nm² of each of its foreign elements, even if only in whole ligands, so a solid may be favoured within a window too. Of several, the one that gains most for each of its atoms is named, though another may be more stable. All four functionals put every checked deposition from a halide, a carbonyl or RuO4 too far uphill, by about half of its enthalpy's mean size, so a lack of growth, or etching, may be false even where they agree.", "doubt": "Any metal from the precursor by itself grows at this compound face's rates, though it would soon cover the face, so such growth may be false. The precursor's carbon has no sink in the model's main runs, so any that stays shuts the face, and limits the growth by assumption. A lack of deposition by the precursor alone, or a window's upper end, is therefore no sign that it's stable. In the other limit, if its carbon can also become graphite with no barrier, which may be too easy, the precursor alone first goes on depositing at 500 °C in rev-vdW-DF2. Only bare C atoms and chains become graphite, so any other fragments can jam the face, and delay that by over 100 K. Near or below the simulated amounts of Si*, DFT's layers rebuild the face or react, so their saturation is unsure, and a real face may go on reacting.", "rev-vdW-DF2": {"outcomes": {"50 to 150 °C": "no growth of TiSi2, with solid SiC favoured", "175 to 300 °C": "no growth of TiSi2, with solid Si3N4 favoured", "325 to 475 °C": "no growth of TiSi2, with solid SiC favoured", "500 to 650 °C": "no growth of TiSi2, with solid SiC favoured; the precursor by itself deposits more if its residues can form TiC"}, "°C": [100, 150, 200, 250, 300, 350, 400], "Ti in a cycle": [0, 0, 0, 0, 0.023, 0.059, 0.034], "Si in a cycle": [0, 0, 0, 0.0061, 0.046, 0.12, 0.069], "Ti from the precursor alone, with no sink for its carbon": [0, 0, 0, 0.0061, 0.013, 0, 0], "Ti from the precursor alone, if its residues can form solids, and its carbon graphite, with no barrier": [0, 0, 0, 0.0068, 0.027, 0, 0], "still_changing_in_the_last_cycle": "325 to 650 °C", "earlier_cycles_that_did_grow_where_the_last_doesn't,_if_ten_or_more": {"375 °C": 35, "400 °C": 30}, "C left in broken ligands by its first dose": [4.6, 4.8, 7.0, 8.0, 8.1, 7.0, 6.6], "at_400_°C_where_the_cycles_give_no_growth": {"left_on_each_nm2": {"Si*": 14, "C2*": 8.0, "N*": 0.41}, "most_limiting_step": "None was confirmed. Making Ti(N(CH3)2)2Cl2* → Ti(N(CH3)2)2Cl* + Cl* ten times faster both ways raises the growth a few cycles later from 0.032 to 0.069, the most of 29 tried that pile up no residue, but that gain fades. Over the last 20 of 200 more cycles the mean growth is 0.0065 with that haste, and 0.0063 without. No other step was followed so long."}}, "r²SCAN+rVV10": {"outcomes": {"50 to 175 °C": "no growth of TiSi2, with solid SiC favoured", "200 to 525 °C": "no growth of TiSi2, with solid Si3N4 favoured", "550 °C": "no growth of TiSi2, with solid SiC favoured", "575 to 650 °C": "no growth of TiSi2, with solid SiC favoured; the precursor by itself deposits more if its residues can form TiC"}, "°C": [100, 150, 200, 250, 300, 350, 400], "Ti in a cycle": [0, 0, 0, 0, 0, 0.014, 0], "Si in a cycle": [0, 0, 0, 0, 0.0085, 0.027, 0.0066], "Ti from the precursor alone, with no sink for its carbon": [0, 0, 0, 0, 0, 0.029, 0.007], "Ti from the precursor alone, if its residues can form solids, and its carbon graphite, with no barrier": [0, 0, 0, 0, 0, 0.024, 0.08], "still_changing_in_the_last_cycle": "375 to 400 and 500 to 625 °C", "C left in broken ligands by its first dose": [4.7, 4.7, 5.2, 7.2, 7.9, 8.0, 7.6], "at_400_°C_where_the_cycles_give_no_growth": {"left_on_each_nm2": {"Si*": 12, "C2*": 8.1, "N*": 2.1}, "most_limiting_step": "None was found within a few cycles, but making CH3NCH2* → CH3NCH2(g) ten times faster both ways helps later. Over the last 20 of 200 more cycles the mean growth is 0.0021 with that haste, and 0.00047 without. No other step was followed so long."}}, "optB88-vdW": {"outcomes": {"50 to 125 °C": "no growth of TiSi2, with solid SiC favoured", "150 to 325 °C": "no growth of TiSi2, with solid Si3N4 favoured", "350 °C": "no growth of TiSi2, with solid SiC favoured", "375 to 425 °C": "no growth of TiSi2, with solid Si3N4 favoured", "450 °C": "no growth of TiSi2, with solid SiC favoured", "475 to 500 °C": "no growth of TiSi2, with solid C favoured", "525 to 600 °C": "self-limited growth, with solid C favoured", "625 to 650 °C": "self-limited growth, with solid C favoured; the precursor by itself deposits more if its residues can form TiC"}, "°C": [100, 150, 200, 250, 300, 350, 400], "Ti in a cycle": [0, 0, 0, 0, 0.012, 0.042, 0.0064], "Si in a cycle": [0, 0, 0, 0.0052, 0.025, 0.085, 0.013], "Ti from the precursor alone, with no sink for its carbon": [0, 0, 0, 0, 0.029, 0, 0], "the same if its residues can form solids": [0, 0, 0, 0, 0.024, 0.081, 0.0056], "Ti from the precursor alone, if its residues can form solids, and its carbon graphite, with no barrier": [0, 0, 0, 0, 0.021, 0.051, 0.0056], "still_changing_in_the_last_cycle": "325 to 500 °C", "earlier_cycles_that_did_grow_where_the_last_doesn't,_if_ten_or_more": {"375 °C": 30, "400 °C": 41}, "C left in broken ligands by its first dose": [4.5, 4.8, 7.7, 7.5, 7.5, 7.1, 5.7], "at_400_°C_where_the_cycles_give_no_growth": {"left_on_each_nm2": {"Si*": 13, "C2*": 8.1, "N*": 1.1}, "most_limiting_step": "Ti(CH3NCH2)(N(CH3)2)* → Ti(N(CH3)2)* + CH3NCH2*, in the dose and purge of Ti(N(CH3)2)2Cl2. Its barrier on the bare face is 1.65 eV. Made ten times faster both ways, it raises the growth a few cycles later from 0.0054 to 0.011, the most of 29 tried that pile up no residue. Over the last 20 of 200 more cycles the mean growth is 0.0088 with that haste, and 0.0044 without."}}, "RPBE": {"outcomes": {"50 °C": "no growth of TiSi2", "75 to 275 °C": "no growth of TiSi2, with solid SiC favoured", "300 to 400 °C": "no growth of TiSi2", "425 to 650 °C": "no growth of TiSi2, with solid SiC favoured"}, "°C": [100, 150, 200, 250, 300, 350, 400], "Ti in a cycle": [0, 0, 0, 0, 0, 0.0094, 0.02], "Si in a cycle": [0, 0, 0, 0, 0.0069, 0.019, 0.04], "Ti from the precursor alone, with no sink for its carbon": [0, 0, 0, 0, 0, 0.013, 0.0064], "Ti from the precursor alone, if its residues can form solids, and its carbon graphite, with no barrier": [0, 0, 0, 0, 0, 0.013, 0.0066], "still_changing_in_the_last_cycle": "500 to 650 °C", "C left in broken ligands by its first dose": [1.5, 1.4, 1.2, 1.1, 0.97, 0.81, 0.41], "at_400_°C_where_the_cycles_give_no_growth": {"left_on_each_nm2": {"Si*": 14, "Cl*": 1.2, "C2*": 0.37}, "most_limiting_step": "Ti(N(CH3)2)2Cl2* → Ti(N(CH3)2)2Cl* + Cl*, in the dose and purge of Ti(N(CH3)2)2Cl2. Its barrier on the bare face is 0.33 eV. Made ten times faster both ways, it raises the growth a few cycles later from 0.02 to 0.072, the most of 22 tried that pile up no residue. Over the last 20 of 200 more cycles the mean growth is 0.063 with that haste, and 0.019 without."}}, "rev-vdW-DF2, if every adsorbate crowds every other": {"50 °C": "no growth of TiSi2", "75 to 100 °C": "no growth of TiSi2, with solid Si3N4 favoured", "125 to 250 °C": "no growth of TiSi2, with solid SiC favoured", "275 to 650 °C": "no growth of TiSi2"}, "rev-vdW-DF2, if a metal atom can join or leave the film with one halogen, as at a kink": {"50 to 150 °C": "no growth of TiSi2, with solid SiC favoured", "175 to 325 °C": "no growth of TiSi2, with solid Si3N4 favoured", "350 to 425 °C": "no growth of TiSi2, with solid SiC favoured", "450 to 650 °C": "no growth of TiSi2, with solid SiC favoured; the precursor by itself deposits more if its residues can form TiC"}}, "one_simulated_cycle": {"about": "Cycle 100 of rev-vdW-DF2's simulation at 400 °C, on each nm². Only the largest amounts are given.", "doses": [{"dose": "Ti(N(CH3)2)2Cl2", "gases_given_off_less_taken_up": {"CH3NCH2(g)": 0.1, "H2(g)": 0.056, "Ti(N(CH3)2)2Cl2(g)": -0.052, "TiCl4(g)": 0.017, "SiCl2(g)": 0.014}, "left_after_its_purge": {"Si*": 14, "C2*": 8.0, "N*": 0.41}, "change_in_solids": {"TiSi2(s)": 0.033}}, {"dose": "SiH3N(CH3)2", "gases_given_off_less_taken_up": {"H2(g)": 0.17, "SiH3N(CH3)2(g)": -0.085, "CH3NCH2(g)": 0.083}, "left_after_its_purge": {"Si*": 14, "C2*": 8.0, "N*": 0.41}, "change_in_solids": {}}]}, "simulated_window_up_to_400_°C": {"rev-vdW-DF2": "none", "r²SCAN+rVV10": "none", "optB88-vdW": "none", "RPBE": "none", "agreement": "No functional has one.", "rev-vdW-DF2, if every adsorbate crowds every other": "none", "rev-vdW-DF2, if the steps whose tops weren't found have no barrier": "none", "rev-vdW-DF2, if a metal atom can join or leave the film with one halogen, as at a kink": "none"}}